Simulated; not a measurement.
{"property": "XPS core-level shifts at a defect", "host": "cubic BN", "formula": "BN", "space_group": "F-43m", "defect": "Be on a site of B next to a vacancy of N", "symbol": "Be_B–v_N(0)", "charge": 0, "series": ["Core-level shifts of Be in cubic BN", "Core-level shifts of the host's atoms around a guest on a site of B next to a vacancy of N in cubic BN"], "method": "Every value is calculated by DFT, and not measured, in the plane-wave PAW program VASP 6.6.1. The cell has 216 sites, on a lattice from r²SCAN in our DFT code, with one mean-value k-point, a cutoff of 410 eV and the PAW files B_GW, Be_GW and N. The start is the lowest state of this charge in an earlier search of many sites, shapes and spins, in r²SCAN and HSE06. Its relaxation is in the meta-GGA r²SCAN, as a closed shell. That state's bonds, charges and core levels are used to choose at most three atoms, within 5.5 Å of the defect. On that structure, r²SCAN, the screened hybrid HSE06 and the GGA PBEsol give each one's binding energy as the difference of two total energies (ΔSCF), without and with a whole core hole. Its electron leaves the cell, the valence electrons relax, and the atoms and the other core electrons are held. The hole has no spin, and there is no spin–orbit coupling. Such an energy holds a constant of the PAW file, so only its shift is given, from a reference in the same supercell. Our own code aligns each cell with the perfect one by its far atoms' core levels, and takes out the potential of a charged defect's images, as Kumagai and Oba's point charges (Phys. Rev. B 89, 195205) in the crystal's calculated static permittivity. Bader charges are from critic2, with the smooth valence density summed in the whole density's basins, so they can differ from all-electron ones. The warm-ups start from neutral atoms' density, which in a charged cell draws a harmless warning from VASP's mixer (BRMIX).", "definitions": "A positive shift is to a higher binding energy. It's that between two peaks of one sample, with one Fermi level, in the limit of few defects. A defect that moves the Fermi level also moves all the peaks together, which isn't counted. A charged defect's own potential is counted, with no screening by free carriers or by a nearby defect of the other sign. The initial-state part is from the Kohn–Sham core level in the ground state, and the screening part is the rest, which is negative where the electrons screen the hole better than at the reference. The final state is the one that an SCF with a closed shell reached, and there are no satellites, widths or intensities. Few atoms lie beside a dilute defect, so a shift doesn't show that its peak could be seen. A small v is a vacancy.", "lab_check": "This method missed its lab check, whose mark was a mean miss of 25%. On 36 shifts of a host's atom with one or two known bonds changed, r²SCAN's mean miss was 0.63 eV, or 56% of the measured shifts' mean size (59% in HSE06 and 52% in PBEsol). Of the 34 that were measured at 0.3 eV or more, it gave 33 the right sign and 1 almost no shift, but it gave the smaller shift of Si–H in silicon the wrong sign. All are lines of O, C, Si, Ge or As, so no metal's line was checked, and none was measured at a lone defect in a bulk crystal. They are of the same bond at a surface, at an interface or in a film, where its strain, screening and charge differ. Our shift was too large in 13 of the 14 where our defect was charged (mostly O–H), and too small in 15 of the 22 where it was neutral. On 6 shifts between two forms of a guest, mostly in heavily doped or implanted samples, r²SCAN's mean miss was 2.55 eV (89%), with every sign right. Most of that miss is from two shifts in SiO₂ between forms of opposite charge, which it made about 2.5 times too large.", "known_error": "In our tests in r²SCAN, a cell about twice as large moved 35 shifts at 16 charged defects by a mean 0.02 eV (1.5% of their mean size) and at most 0.08, and 12 shifts at 6 neutral ones by a mean 0.04 eV (6%) and at most 0.15, at a deep defect in silicon. A cutoff of 600 eV with harder PAW files for the light elements moved 20 shifts by a mean 0.01 eV (0.7%). Like atoms' core levels in the perfect cells differ by up to 0.04 eV, and mostly by under 0.01, so a shift of under 0.1 eV means little. Searching 61 defects again, with three times the random moves, found a lower state at 7 of their 183 stable charges (4%).", "notes": ["Any electrons in the empty site are counted in its neighbours' Bader charges, and can be shared out unevenly among like atoms, so only their sum is reliable.", "For Be 1s, r²SCAN's initial-state shifts are rough, and so are its screening parts. The whole shifts aren't affected.", "In our test on one pair of gas molecules, the frozen core of this PAW file for B made the B 1s shift 7% larger than all-electron ΔSCF's in PySCF."], "lines": [{"line": "Be 1s", "atom": "Be1", "which": "the defect's own Be", "neighbours_in_r²SCAN": "3 N at 1.63 Å", "Bader_charge_in_r²SCAN_e": 1.64, "against": "the line of Be_B(-1) in the same crystal", "shift_eV": {"r²SCAN": 1.35, "HSE06": 1.42, "PBEsol": 1.39}, "agreement_between_methods": "The three methods agree on the sign. They span 0.07 eV, or 5% of their mean size.", "parts_in_r²SCAN_eV": {"initial_state": 1.61, "screening": -0.26}, "alignment_and_images_included_in_r²SCAN_eV": 0.45, "reference_sites_in_r²SCAN": [{"neighbours": "4 N at 1.65 Å", "Bader_charge_e": 1.66}]}, {"line": "N 1s", "atom": "N7", "which": "the N whose bonds the defect changes most, or one of several such, which is on or near a site of its own, 1.6 Å from the nearest part of the defect", "neighbours_in_r²SCAN": "3 B at 1.52 to 1.54 Å and 1 Be at 1.63 Å", "Bader_charge_in_r²SCAN_e": -2.26, "against": "the line of N in the perfect crystal", "shift_eV": {"r²SCAN": -0.95, "HSE06": -0.98, "PBEsol": -0.94}, "agreement_between_methods": "The three methods agree on the sign. They span 0.04 eV, or 4% of their mean size.", "parts_in_r²SCAN_eV": {"initial_state": -1.04, "screening": 0.09}, "alignment_and_images_included_in_r²SCAN_eV": -0.08, "reference_sites_in_r²SCAN": [{"neighbours": "4 B at 1.56 Å", "Bader_charge_e": -2.19}]}, {"line": "B 1s", "atom": "B2", "which": "the B whose bonds the defect changes most, or one of several such, which is on or near a site of its own, 1.6 Å from the nearest part of the defect", "neighbours_in_r²SCAN": "3 N at 1.53 Å", "Bader_charge_in_r²SCAN_e": 1.75, "against": "the line of B in the perfect crystal", "shift_eV": {"r²SCAN": -0.37, "HSE06": -0.26, "PBEsol": -0.28}, "agreement_between_methods": "The three methods agree on the sign. They span 0.11 eV, or 36% of their mean size.", "parts_in_r²SCAN_eV": {"initial_state": 0.49, "screening": -0.86}, "alignment_and_images_included_in_r²SCAN_eV": -0.08, "reference_sites_in_r²SCAN": [{"neighbours": "4 N at 1.56 Å", "Bader_charge_e": 2.19}]}], "structure_in_r²SCAN": {"shape": "One Be lies on a 4-fold site of B, with 3 N at 1.63 Å. A 4-fold site of N is empty, 1.55 Å from the Be.", "largest_force_eV_per_Å": 0.02, "triplet_above_the_closed_shell_at_this_structure_and_k_point_eV": 3.66, "nearest_and_most_shifted_atoms": {"columns": "atom, x, y and z (Å from the defect's middle), Bader charge (e), and initial-state shift (eV; B 1s, Be 1s and N 1s) from its own site in the perfect crystal, or for one of the defect's own atoms from its reference", "rows": ["Be1 0.446 0.446 -0.446 +1.64 +1.61", "B2 -1.386 0.485 1.386 +1.75 +0.49", "B3 0.486 -1.386 1.386 +1.75 +0.49", "B4 -1.386 -1.386 -0.486 +1.76 +0.49", "N5 1.389 -0.499 -1.389 -2.26 -1.04", "N6 1.389 1.389 0.498 -2.26 -1.04", "N7 -0.498 1.389 -1.389 -2.26 -1.04", "N8 -0.445 1.344 2.239 -2.21 +0.24", "N9 -2.239 1.344 0.445 -2.21 +0.24", "N10 1.344 -0.445 2.239 -2.21 +0.24", "N11 1.344 -2.239 0.445 -2.21 +0.24", "N12 -2.239 -0.445 -1.344 -2.21 +0.24", "N13 -0.445 -2.239 -1.344 -2.21 +0.24", "N14 -2.241 -0.447 2.241 -2.22 +0.31", "N15 -0.447 -2.241 2.241 -2.22 +0.31", "N16 -2.241 -2.241 0.447 -2.22 +0.31"]}, "references": {"Be_B(-1)": "One Be lies on a 4-fold site of B, with 4 N at 1.65 Å."}, "primitive_cell_Å": ["1.8049 -1.8049 0.0000", "-1.8049 0.0000 -1.8049", "1.8049 1.8049 0.0000"], "supercell_matrix": [[-3, 0, 3], [-3, 0, -3], [-3, -6, -3]], "nearest_image_Å": 10.8}, "run_times": ["r²SCAN relaxation in VASP, with core levels and a triplet's single point, 2 runs (215 to 216 atoms): 254 to 631 s each on 16 vCPUs (AMD EPYC).", "r²SCAN relaxation of the perfect cell in VASP, with core levels (216 atoms): 154 s on 16 vCPUs (AMD EPYC).", "r²SCAN single point in VASP, and its Bader charges in critic2, 3 runs (215 to 216 atoms): 126 to 168 s each on 16 vCPUs (AMD EPYC).", "r²SCAN single points without a core hole and with each, in VASP, from a semilocal warm-up, 4 runs (215 to 216 atoms): 161 to 453 s each on 16 vCPUs (AMD EPYC).", "HSE06 single point without a core hole, in VASP, from a semilocal warm-up, 3 runs (215 to 216 atoms): 320 to 555 s each on 16 vCPUs (AMD EPYC, Intel Xeon).", "HSE06 single point with a core hole, in VASP, from a semilocal warm-up, 6 runs (215 to 216 atoms): 319 to 716 s each on 16 vCPUs (AMD EPYC, Intel Xeon).", "PBEsol single points without a core hole and with each, in VASP, from a semilocal warm-up, 4 runs (215 to 216 atoms): 101 to 288 s each on 16 vCPUs (AMD EPYC, Intel Xeon).", "PBEsol single point without a core hole, in VASP, from a semilocal warm-up (216 atoms): 150 s on 16 vCPUs (AMD EPYC)."]}